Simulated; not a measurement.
{"formula": "BaGaN", "space_group": "C2/m", "property": "surface energy and work function", "of": {"face": "(2 0 -1)", "terminations": ["Ga, with N at 0.17 Å beneath it as cut", "Ba, with Ba at 1.07 Å beneath it as cut"]}, "method": {"name": "r²SCAN on a slab", "program": "dft", "known_error": "In our r²SCAN tests on four faces of Fe and Ni, work functions were 0.25 to 1.0 eV too low, and Fe's mean surface energy matched measurement; other magnets' are untested."}, "notes": ["Those differ slightly, which adds to the error of any difference between the runs, and can by itself fail a check.", "The slab was started in the crystal's magnetic order, and no other was tried at the face.", "The surface stress is rough: in our test on one face of a metal, it went from 0.8 to 1.9 N/m with the mesh and the thickness.", "The cut breaks 15.9 Ba–Ga (3.60 to 3.67 Å), 13.2 Ba–N (2.67 to 2.98 Å) and 2.6 Ga–Ga (2.53 Å) bonds per nm², for the two new faces together.", "The slab's two sides differ, so its energy and stress are their means, and any pair of numbers is in the order of the terminations.", "The slab is bare and stoichiometric. A learned potential (PET-OMat) chose its cut and starting positions, from which r²SCAN relaxed it, with its middle held. A reconstruction may have been missed, and no other thickness was tried."], "caution": "The crystal's structure or ground state is in some doubt; see the notes after the results.", "structure": {"cell": {"a": 7.66, "b": 4.307, "c": 8.79, "beta": 102.98}, "sites": [["Ba", "4i", 0.0803, 0, 0.3043], ["Ga", "4i", 0.3347, 0, 0.9997], ["N", "4i", 0.4205, 0, 0.4646]], "relaxed_in": "r²SCAN", "starting_structure": "a calculated one from the Alexandria database", "slab": {"atoms": 36, "thickness_A": 11.2, "surface_cell": {"a": 4.31, "b": 17.53, "gamma": 90.0}}}, "values": {"mean_surface_energy_J_per_m2": 0.89, "work_function_eV": [3.77, 2.25], "mean_tensile_surface_stress_averaged_over_directions_N_per_m": -0.1, "outer_atoms_move_out_from_slab_middle_A": [{"Ga": -0.41}, {"Ba": -0.21}]}, "ground_state": {"method": "r²SCAN", "program": "dft", "energy_above_hull_meV_per_atom": 53, "magnetic_order": "antiferromagnetic"}, "notes_on_the_results": {"notes": ["Another cut of this face gives 0.89 J/m², as the mean of its two sides.", "Another cut of this face gives 0.88 J/m².", "The remaining notes are on the crystal's structure and ground state.", "Learned potentials relaxed some other structures of this formula and put them higher, and DFT didn't calculate them, so one may still be lower.", "Only some starts reach its moments, and DFT often gives such a metal moments that the real one lacks, so this one's may not be real."]}, "run_times": {"this_property": ["The learned potential PET-OMat, first guess at the structure, which DFT may not use (12 atoms): 9 s on 4 vCPUs (AMD EPYC).", "The learned potential PET-OMat, screening and relaxations of candidate slabs, 3 runs (at most 96 atoms): from 62 s (1 face) to 6.1 min (14 faces) on 16 vCPUs (Intel Xeon), summing to 8.6 min.", "r²SCAN relaxation in a fixed cell, 2 runs (spin-polarised, cell with vacuum): 2.5 min (24 atoms, 45 k-points, 7 steps) and 3.0 min (48 atoms, 20 k-points, 5 steps) on 16 vCPUs (AMD EPYC).", "r²SCAN single point, 2 runs (spin-polarised): 52 s (12 atoms, 770 k-points) and 2.6 min (48 atoms, 35 k-points, cell with vacuum) on 16 vCPUs (AMD EPYC).", "r²SCAN single point (24 atoms, 104 k-points, spin-polarised, cell with vacuum): 13 s on one H100 GPU.", "r²SCAN single point (12 atoms, 832 k-points, spin-polarised): 69 s on 4 vCPUs (AMD EPYC 9R45).", "r²SCAN relaxation in a fixed cell, with its SCF unconverged (48 atoms, 25 k-points, spin-polarised, cell with vacuum): 42 min on 16 vCPUs (Intel Xeon).", "r²SCAN relaxation in a fixed cell (48 atoms, 25 k-points, spin-polarised, cell with vacuum, 8 steps): 4.8 h on 32 vCPUs (Intel Xeon).", "r²SCAN single point, with its SCF unconverged (48 atoms, 56 k-points, spin-polarised, cell with vacuum): 3.1 h on 16 vCPUs (Intel Xeon).", "r²SCAN single point (48 atoms, 56 k-points, spin-polarised, cell with vacuum): 2.5 h on 32 vCPUs (Intel Xeon).", "r²SCAN single point, 5 runs (spin-polarised): from 49 s (12 atoms, 936 k-points) to 5.2 min (36 atoms, 52 k-points, cell with vacuum) on 16 vCPUs, summing to 13 min.", "r²SCAN relaxation in a fixed cell, 3 runs (36 atoms, 27 k-points, spin-polarised, cell with vacuum): from 1.7 min (6 steps) to 7.3 min (9 steps) on 16 vCPUs, summing to 12 min.", "Together these used 306 vCPU-hours and 13 s of an H100.", "These runs were for 6 cuts of its faces together."]}}